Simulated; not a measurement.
{"formula": "Tl2PtAs2S6", "space_group": "P-3", "property": "band gap", "method": {"name": "HSE06, without phonons or spin–orbit coupling, but for the values that name the coupling", "program": "dft", "known_error": "In our tests on nine compounds of Pd, Pt or Ir without moments, none an oxide, fluoride or chloride, HSE06 missed the measured gap by 0.3 eV on average, either way."}, "notes": ["HSE06's band edges were sought on its k-mesh, at points where the ground state's bands lie at or near their edges, and where its own levels pointed to a narrower gap. So a place that symmetry doesn't fix is usually taken from those bands, and is only rough.", "The change that spin–orbit coupling makes to the gap is from HSE06 made self-consistent with it.", "Coordinates of k are in the reciprocal axes of the conventional cell."], "structure": {"cell": {"a": 6.491, "c": 7.052}, "sites": [["Tl", "2d", "1/3", "2/3", 0.3935], ["Pt", "1a", 0, 0, 0], ["As", "2d", "1/3", "2/3", 0.9466], ["S", "6g", 0.1164, 0.3244, 0.7844]], "relaxed_in": "r²SCAN+rVV10", "starting_structure": "a calculated one, made by putting other elements into a structure from the Materials Project or the Crystallography Open Database and relaxing it with the learned potential PET-OMat"}, "values": {"band_gap_eV": 1.51, "gap_type": "indirect", "valence_top_at": "A", "conduction_bottom_at": "L", "least_direct_gap_eV": 1.88, "least_direct_gap_at": "near k = (0.33, −0.3, 0.21)", "band_gap_with_spin_orbit_eV": 1.54, "least_direct_gap_with_spin_orbit_eV": 1.89}, "ground_state": {"method": "r²SCAN+rVV10", "program": "dft", "energy_above_hull_meV_per_atom": 11, "band_gap_eV": 0.91, "band_gap_with_spin_orbit_eV": 0.93, "magnetic_order": "none"}, "run_times": {"this_property": ["HSE06 single point with band energies, 2 runs (11 atoms): 14 s (72 k-points, bands at 2 k-points) and 17 s (18 k-points, bands at 3 k-points) on 16 vCPUs.", "HSE06+SOC single point with band energies (11 atoms, 18 k-points, bands at 3 k-points): 2.3 min on 16 vCPUs (Intel Xeon).", "Together these used 45 vCPU-minutes."]}}